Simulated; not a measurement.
{"formula": "HfFeIn5", "space_group": "P4/mmm", "property": "electric field gradients and quadrupole couplings", "method": {"name": "r²SCAN", "program": "dft", "known_error": "In our tests on 74 crystals, none a known magnet or with a U, 83 quadrupole couplings lay typically 10% from the measured ones, but small ones can be far off, and in four salts with nearly degenerate d orbitals Fe's Mössbauer splittings were mostly 1.6 to 3 times too large."}, "notes": ["The gradients are for atoms at rest. Vzz is the tensor's principal value of largest size. A coupling is the size of eQVzz/h, for the isotope's tabulated quadrupole moment Q (Stone, IAEA, INDC(NDS)-0833, 2021). A site's number counts its element's sites in the structure's order.", "Spin–orbit coupling is left out, which can move the gradients at and beside Hf and In. In our tests it moved some heavy elements' by next to nothing, and Bi's in Bi₂Se₃ by over half.", "The gradients are those of the magnetic state, whose order, uneven filling of the orbitals or slight distortion can give a site a gradient or an asymmetry that the structure's symmetry forbids. Where it makes a site's atoms differ, the largest is given. An NQR line leaves out the hyperfine field of that order, which would split it.", "The remaining notes are on the crystal's structure and ground state.", "r²SCAN puts the magnetic metals Cr, Fe and Co too low in energy beside many of their compounds, so one that has been made can seem unstable, most of all where that element is among its competing phases.", "r²SCAN can give a metal moments that are too large, or that the real one lacks, and can choose the wrong order."], "caution": "Some of these results are doubtful; see the notes after them.", "values": {"sites": {"Hf": {"Vzz_1e21_V_per_m2": -4.97, "asymmetry": 0.0, "isotope": "177Hf", "quadrupole_coupling_size_MHz": 405, "highest_NQR_line_MHz": 86.8}, "Fe": {"Vzz_1e21_V_per_m2": 1.35, "asymmetry": 0.0}, "In1": {"Vzz_1e21_V_per_m2": 12.8, "asymmetry": 0.0, "Vzz_axis": "along c", "isotope": "115In", "quadrupole_coupling_size_MHz": 240, "highest_NQR_line_MHz": 40.0}, "In2": {"Vzz_1e21_V_per_m2": 16.8, "asymmetry": 0.39, "Vzz_axis": "at right angles to c", "isotope": "115In", "quadrupole_coupling_size_MHz": 313, "highest_NQR_line_MHz": 51.5}}}, "structure": {"cell": {"a": 4.501, "c": 7.375}, "sites": [["Hf", "1a", 0, 0, 0], ["Fe", "1b", 0, 0, 0.5], ["In", "1c", 0.5, 0.5, 0], ["In", "4i", 0, 0.5, 0.2971]], "relaxed_in": "r²SCAN", "starting_structure": "a guess, made by putting other elements into a known structure and scaling its cell"}, "ground_state": {"method": "r²SCAN", "program": "dft", "energy_above_hull_meV_per_atom": 100, "magnetic_order": "antiferromagnetic"}, "notes_on_the_results": {"notes": ["By Löwdin's projections, In1's p orbital along the axis of Vzz holds 0.59 electrons, and the two across it 0.77 each on average; In2's p orbital along the axis of Vzz holds 0.57 electrons, and the two across it 0.79 each on average. These counts move charge from anions to cations, so they compare only between sites with like neighbours, and to about 0.03 electron. In our tests such counts followed large changes of a gradient, but not always those of about 10%.", "At Hf and Fe, a coarser mesh of k-points may change the gradient by up to a quarter, or by 0.04 × 10²¹ V/m² where it is small."]}, "run_times": {"this_property": ["r²SCAN single point with electric field gradients, 2 runs (14 atoms, spin-polarised): 27 s (288 k-points) and 37 s (600 k-points) on 16 vCPUs (AMD EPYC).", "r²SCAN single point (14 atoms, 288 k-points, spin-polarised): 32 s on 16 vCPUs (AMD EPYC).", "Together these used 26 vCPU-minutes."]}}